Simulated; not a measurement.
{"formula": "Ce2CoRu", "space_group": "Pmmn", "property": "optical response and colour of a metal", "method": {"name": "r²SCAN", "program": "dft", "known_error": "In our tests on 21 metals, its reflectance near 633 nm missed the measured one by 4 percentage points in the median, but by 19 to 28 in copper, TiN and AuAl₂, and in an earlier test by 38 in VN."}, "notes": ["The spectrum is that of independent particles, without local fields or spin–orbit coupling. The free electrons' damping isn't calculated, but taken as 0.1 eV. The transitions between bands are smeared by 0.1 eV, and their lifetimes, which would smooth peaks and dips, are left out.", "A reflectance is a flat surface's at normal incidence, and the colour is that of its mirror reflection in daylight. They and ε are means over polarisations. The film is free-standing and has that mean ε, and the sunlight is AM1.5G. The sphere is far smaller than the wavelength, and a value for a range is a mean over photon energy. The dip is the lowest clear local minimum from 390 to 750 nm, and its place is only rough.", "Correlation, which makes the electrons of a narrow f band heavier, is left out, so the real plasma energies are probably lower. r²SCAN misplaces the f levels of Ce, so the transitions from or to them are unreliable.", "The lowest plasmon is taken as the first energy at which ε₁ rises through zero with an ε₂ under 2, or under 5 if that zero is sharp. The strongest peak of energy loss can lie far higher. Over 8 eV ε₁ often grazes zero, so the plasmon can be many eV wide, and another zero could have counted. Its energy hasn't been tested against measurement.", "The remaining notes are on the crystal's structure and ground state.", "r²SCAN leaves the 4f electron of trivalent Ce at the Fermi level, which can make an insulator a metal. A partly filled 4f shell has several states in r²SCAN, and a calculation can end in one that is up to 0.1 eV per atom above the lowest."], "values": {"unscreened_plasma_energy_of_free_electrons_eV": 3.28, "least_unscreened_plasma_energy_over_polarisations_eV": 2.76, "polarisation_of_plasmon_and_onset": "along b", "lowest_plasmon_eV": 9.47, "interband_onset_eV": null, "reflectance_percent": {"450 nm": 46, "550 nm": 50, "633 nm": 59, "650 nm": 60}, "permittivity_at_633_nm": {"ε1": -2.0, "ε2": 24}, "dip_in_reflectance": {"wavelength_nm": 430, "reflectance_percent": 46}, "interband_ε2": {"0.5 eV": 21, "0.75 eV": 19, "1 eV": 23, "1.25 eV": 28, "1.5 eV": 33, "2 eV": 22, "3 eV": 17, "5 eV": 9.0}, "plasmonic_quality_−ε1/ε2_at_633_nm": 0.08, "colour_CIELAB": {"L*": 77, "a*": 5, "b*": 5, "C*": 7}, "sunlight_absorbed_by_an_opaque_piece_percent": 46, "daylight_through_a_10_nm_film_percent": 25, "width_of_hyperbolic_range_eV": 0.0, "absorption_of_a_small_sphere_in_water_um2_per_um3": {"400 to 700 nm": 14, "700 to 1350 nm": 3.9}, "mean_interband_ε2_from_800_to_2500_nm": 25}, "structure": {"origin_choice": 2, "cell": {"a": 4.367, "b": 4.593, "c": 8.348}, "sites": [["Ce", "2a", 0.25, 0.25, 0.0845], ["Ce", "2b", 0.25, 0.75, 0.407], ["Co", "2a", 0.25, 0.25, 0.8406], ["Ru", "2b", 0.25, 0.75, 0.6727]], "relaxed_in": "r²SCAN", "starting_structure": "a guess, made by putting other elements into another crystal's structure, and relaxing or resizing it with learned potentials"}, "ground_state": {"method": "r²SCAN", "program": "dft", "energy_above_hull_meV_per_atom": 0, "magnetic_order": "none"}, "notes_on_the_results": {"notes": ["The free electrons' plasma energy is 3.28 eV (3.2 along a, 3.8 along b and 2.8 along c). The plasmon is given for light polarised along b, where the crystal conducts best. That polarisation's ε₁ first rises through zero at 0.91 eV, but with an ε₂ of 21 that is too damped to count as a plasmon. The lowest zero that is sharp, or has little loss, is the plasmon at 9.47 eV.", "Up to 8 eV, the mean ε₂ of the transitions between bands has a local peak of 33 at 1.6 eV. For light polarised along b, the ε₂ of the transitions between bands is already over 1 at 0.3 eV, the lowest energy that is looked at, so no onset is given. A clear window, in which it stays under 1 just above the plasmon, is looked for only where the plasmon lies under 5 eV.", "At 633 nm, by axis, ε is −6.4 + 23i along a, −3.4 + 18i along b and 3.9 + 31i along c. Depending on the polarisation, it reflects 62% along a, 56% along b and 59% along c, a contrast of 6 points.", "The absorption of a small sphere of it in water has no strong, clear peak between 0.5 and 5 eV, but rises to 64 μm² per μm³ by 5 eV. The sphere's plasmon needs ε₁ near −3.5 and a small ε₂.", "From 3.28 eV to 4.24 eV, ε₁ is negative for one polarisation and positive for another, and that is the widest of several such stretches. But to count as hyperbolic it has to be larger in size than ε₂ in both, and no such range is 0.05 eV wide. Within that stretch it comes nearest at 3.70 eV, where ε is −1.5 + 12i along a, 1.6 + 12i along b and 0.13 + 23i along c."]}, "run_times": {"this_property": ["r²SCAN single point with independent-particle optics (8 atoms, 392 k-points, 196-point k-mesh for the optics, 177 bands, k·p interpolation between the k-points): 4.4 min on 4 vCPUs (Intel Xeon)."]}}